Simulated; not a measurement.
{"formula": "PtSc6S4", "space_group": "Cmcm", "property": "electric field gradients and quadrupole couplings", "method": {"name": "r²SCAN", "program": "dft", "known_error": "In our tests on 74 crystals, 83 quadrupole couplings of various elements lay typically 10% from the measured ones, and within 25% four times in five, though small ones can be far off."}, "notes": ["The gradients are for atoms at rest. Vzz is the tensor's principal value of largest size. A coupling is the size of eQVzz/h, for the isotope's tabulated quadrupole moment Q (Stone, IAEA, INDC(NDS)-0833, 2021). A site's number counts its element's sites in the structure's order.", "Spin–orbit coupling is left out, which can move the gradients at and beside Pt. In our tests it moved some heavy elements' by next to nothing, and Bi's in Bi₂Se₃ by over half."], "caution": "Some of these results are doubtful; see the notes after them.", "values": {"sites": {"Pt": {"Vzz_1e21_V_per_m2": null}, "Sc1": {"Vzz_1e21_V_per_m2": -1.1, "asymmetry": 0.21, "Vzz_axis": "towards a neighbouring S", "isotope": "45Sc", "quadrupole_coupling_size_MHz": 5.83, "highest_NQR_line_MHz": 1.24}, "Sc2": {"Vzz_1e21_V_per_m2": 0.3, "asymmetry": 0.17, "Vzz_axis": "along c", "isotope": "45Sc", "quadrupole_coupling_size_MHz": 1.59, "highest_NQR_line_MHz": 0.34}, "Sc3": {"Vzz_1e21_V_per_m2": -0.25, "asymmetry": 0.86, "Vzz_axis": "along b", "isotope": "45Sc", "quadrupole_coupling_size_MHz": 1.32, "highest_NQR_line_MHz": 0.261}, "Sc4": {"Vzz_1e21_V_per_m2": 1.87, "asymmetry": 0.69, "Vzz_axis": "at 30° to its shortest bond (to S)", "isotope": "45Sc", "quadrupole_coupling_size_MHz": 9.94, "highest_NQR_line_MHz": 2.02}, "S1": {"Vzz_1e21_V_per_m2": -0.62, "asymmetry": 0.47, "isotope": "33S", "quadrupole_coupling_size_MHz": 1.04, "highest_NQR_line_MHz": 0.54}, "S2": {"Vzz_1e21_V_per_m2": 0.56, "asymmetry": 0.05, "isotope": "33S", "quadrupole_coupling_size_MHz": 0.933, "highest_NQR_line_MHz": 0.467}}}, "structure": {"cell": {"a": 3.62, "b": 12.103, "c": 18.775}, "sites": [["Pt", "4c", 0, 0.1668, 0.25], ["Sc", "4a", 0, 0, 0], ["Sc", "4c", 0, 0.8317, 0.25], ["Sc", "8f", 0, 0.273, 0.0902], ["Sc", "8f", 0, 0.4438, 0.6659], ["S", "8f", 0, 0.086, 0.6241], ["S", "8f", 0, 0.3594, 0.5394]], "relaxed_in": "r²SCAN", "starting_structure": "a calculated one from the Alexandria database"}, "ground_state": {"method": "r²SCAN", "program": "dft", "energy_above_hull_meV_per_atom": 8, "magnetic_order": "none"}, "notes_on_the_results": {"notes": ["In 10²¹ V/m², Vzz comes out as −26.8 (asymmetry 0.79) at Pt. That isn't given as a value, since it's what is left of large parts that cancel, on which our codes have disagreed.", "At Sc1, a coarser mesh of k-points changes the gradient by 6%.", "At Sc2, a coarser mesh of k-points changes the gradient by 7%.", "At Sc3, a coarser mesh of k-points changes the gradient by 11%.", "At S1 and S2, a coarser mesh of k-points may change the gradient by up to a quarter, or by 0.04 × 10²¹ V/m² where it is small.", "Where the asymmetry is near 1, Vzz's sign and axis say little."]}, "run_times": {"this_property": ["r²SCAN single point with electric field gradients, 2 runs (22 atoms): 23 s (216 k-points) and 26 s (540 k-points) on 16 vCPUs."]}}